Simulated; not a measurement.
{"formula": "AuIn", "space_group": "Pnma", "property": "band gap", "method": {"name": "HSE06, without phonons or spin–orbit coupling", "program": "dft", "known_error": "In our tests HSE06 closed several narrow gaps, of up to 0.3 eV, and an optical one of 0.75 eV. A zero can also be false where the real crystal has a lower symmetry."}, "structure": {"cell": {"a": 6.933, "b": 3.937, "c": 6.23}, "sites": [["Au", "4c", 0.0188, 0.25, 0.1751], ["In", "4c", 0.182, 0.25, 0.5922]], "relaxed_in": "r²SCAN", "starting_structure": "a calculated one from the Alexandria database"}, "values": {"band_gap_eV": 0.0, "band_gap_with_spin_orbit_eV": null}, "measured": ["Measured on AuIn (phase not stated): band gap 0 eV (a metal, no gap)."], "ground_state": {"method": "r²SCAN", "program": "dft", "energy_above_hull_meV_per_atom": 16, "band_gap_eV": 0.0, "band_gap_with_spin_orbit_eV": 0.0, "magnetic_order": "none"}, "notes_on_the_results": {"notes": ["HSE06 with spin–orbit coupling wasn't run, since so plain a metal would have no gap with it either.", "The remaining notes are on the crystal's structure and ground state.", "The crystal lies 16 meV per atom above another structure of this formula, one from our own calculations in space group Cmcm."]}, "run_times": {"this_property": ["HSE06 single point with band energies (8 atoms, 108 k-points, bands at 10 k-points): 21 s on 16 vCPUs (AMD EPYC)."]}}